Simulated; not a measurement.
{"material": "amorphous Ta₇₉Si₂₁ oxide", "family": "amorphous high-κ oxides", "design": {"base": "Ta", "second": "Si", "second_percent": 21, "third": null, "third_percent": 0, "fourth": null, "fourth_percent": 0, "nitrogen": 0}, "nominal_atomic_percent": {"O": 70.54, "Si": 6.19, "Ta": 23.27}, "method": "One cell of this glass, which learned potentials quenched from the melt and DFT then relaxed. One cell's values scatter about the glass's. Springs kept the hot anions from pairing. So fast a quench leaves more disorder than a real glass has, and the composition may really crystallise or unmix. VASP then calculated the cells in r²SCAN+rVV10 at one k-point, without spin. A cell counts as relaxed if no force is over 0.15 eV/Å. A learned potential proposes how the ions follow a strain or a field, and directions in which it slides are pinned. That can leave one cell's modulus a fifth too high. The moduli are Voigt's averages, an upper bound. Neighbours are counted within 1.32 times the cation's usual distance to its three nearest anions, and their means are over the cations. The mean bond length averages each kind of bond's median. The formation energy is from the elements' crystals and molecules, whose runs had their own cutoff and k-meshes, with no correction. The electrons' responses are plain r²SCAN's. The spectrum is of independent electrons on a finer mesh, with the empty bands raised by HSE06's shift. Tauc's line is fitted where α is 30,000 to 200,000 per cm, and no gap is given where it ends well below the cells' lowest transitions. The index is at 633 nm, from ε∞ in a finite field, with that spectrum's dispersion.", "check_against_measurements": {"summary": "Against measurements on dense films and bulk glasses of oxides and oxynitrides, this method's mean error, and its root-mean-square error in a change, were: density 1% low and 5% (45 cases); Young's modulus 18% low and 21% (29 cases); index 1% high and 3% (34 cases); dielectric constant κ 3% low and 37% (76 cases); Tauc gap 13% low and 23% (31 cases, and 1 with no value). Over amorphous materials of all sorts, they were 1% high and 2% for 50 bond lengths, and 1% high and 13% for 53 coordination numbers. No formation energy or thermal conductivity was compared.", "properties": {"density": {"bar": "met", "least_change_taken_as_resolved": "12%"}, "Young's modulus": {"bar": "missed, with an error in a change of 21% (23% among films), against a bar of 11% and 64% for predicting no change", "least_change_taken_as_resolved": "26%"}, "refractive index": {"bar": "missed, with an error in a change of 4.1% among films, against a bar of 3.5% and 19% for predicting no change", "least_change_taken_as_resolved": "7%"}, "dielectric constant κ": {"bar": "missed, with an error in a change of 37% (45% among films), against a bar of 15% and 90% for predicting no change", "least_change_taken_as_resolved": "57%"}, "Tauc gap": {"bar": "missed, with an error in a change of 23%, against a bar of 9% and 39% for predicting no change", "least_change_taken_as_resolved": "26%"}, "mean bond length": {"bar": "missed, with an error in a change of 2.7% among films, against a bar of 2% and 22% for predicting no change", "least_change_taken_as_resolved": "4%"}, "mean coordination number": {"bar": "missed, with an error in a change of 13% (15% among films), against a bar of 10% and 69% for predicting no change", "least_change_taken_as_resolved": "17%"}}}, "atoms_in_the_cell": {"O": 72, "Si": 6, "Ta": 24}, "density_g_per_cm3": 6.653, "youngs_modulus_gpa": 87.524, "mean_coordination": 5.4, "mean_bond_length_angstrom": 1.903, "formation_energy_ev_per_atom": -2.993, "static_dielectric_constant": 16.852, "refractive_index": 2.006, "tauc_gap_ev": 4.75, "bulk_modulus_gpa": 66.33, "shear_modulus_gpa": 34.187, "electronic_dielectric_constant": 3.871, "hse06_gap_between_levels_at_gamma_ev": 4.617, "failures": [], "structure_from_the_learned_potential": {"cubic_cell_side_angstrom": 11.351, "positions_angstrom": {"O": [[0.097, 8.718, 1.325], [4.414, 7.09, 7.951], [9.738, 6.73, 10.594], [9.179, 1.839, 7.954], [4.879, 9.809, 7.459], [1.896, 1.597, 2.128], [1.697, 3.598, 6.647], [4.49, 7.477, 5.258], [10.967, 9.872, 6.895], [5.149, 5.094, 6.066], [7.151, 5.619, 9.843], [10.054, 5.055, 4.309], [2.552, 5.901, 5.936], [4.802, 11.175, 4.156], [8.653, 1.52, 0.313], [7.668, 0.616, 4.853], [3.799, 0.277, 1.12], [5.088, 3.928, 9.755], [1.869, 7.139, 2.647], [2.238, 5.659, 8.511], [10.408, 3.333, 6.181], [7.191, 8.24, 10.953], [4.263, 4.661, 1.005], [3.833, 5.283, 3.791], [9.247, 8.35, 8.582], [8.579, 10.606, 7.262], [6.539, 6.243, 1.124], [11.059, 7.713, 3.997], [4.159, 7.196, 1.752], [0.825, 2.497, 0.12], [0.774, 11.182, 0.629], [6.865, 1.959, 9.606], [10.512, 11.23, 9.53], [7.792, 4.85, 5.644], [2.504, 10.109, 2.756], [1.776, 8.98, 5.031], [4.288, 2.064, 3.275], [8.007, 10.131, 2.957], [4.613, 9.243, 0.239], [6.104, 2.901, 5.049], [6.198, 8.592, 2.835], [10.652, 6.173, 1.578], [9.202, 10.187, 0.468], [1.796, 6.62, 11.011], [8.986, 9.367, 4.911], [10.469, 0.709, 5.523], [2.33, 10.513, 7.082], [9.963, 3.425, 1.516], [0.097, 5.652, 6.912], [8.272, 7.397, 3.353], [0.569, 1.056, 7.281], [3.039, 8.863, 9.309], [6.434, 10.923, 0.719], [6.916, 1.426, 2.433], [1.506, 4.517, 1.961], [9.159, 3.598, 10.298], [3.568, 2.2, 10.703], [0.384, 2.75, 3.887], [4.878, 0.033, 10.046], [8.945, 4.762, 7.983], [6.876, 8.636, 5.44], [4.678, 6.588, 10.579], [1.97, 0.748, 4.845], [9.337, 7.092, 6.157], [11.312, 10.306, 3.914], [7.239, 3.747, 0.629], [7.042, 7.809, 7.805], [4.106, 1.215, 7.99], [6.616, 3.427, 7.533], [0.127, 8.649, 10.179], [9.557, 0.733, 2.666], [2.186, 0.101, 9.839]], "Si": [[4.908, 10.809, 0.223], [1.632, 5.209, 7.063], [8.755, 3.134, 0.438], [6.44, 4.106, 6.069], [7.542, 8.786, 3.859], [4.008, 5.927, 5.282]], "Ta": [[0.451, 3.022, 2.001], [5.996, 1.353, 4.011], [8.159, 3.163, 8.728], [9.29, 11.198, 4.281], [3.117, 5.688, 2.135], [3.236, 7.006, 9.514], [9.931, 6.542, 3.266], [5.755, 7.96, 1.149], [0.064, 7.192, 0.107], [8.094, 0.135, 1.431], [10.905, 10.193, 11.075], [2.173, 1.181, 0.112], [8.116, 7.244, 9.734], [9.646, 5.202, 6.281], [0.932, 10.501, 5.687], [1.182, 8.828, 3.158], [5.382, 8.182, 6.805], [5.871, 4.91, 11.246], [3.175, 0.535, 3.315], [8.58, 8.695, 6.825], [3.395, 10.707, 8.537], [4.976, 2.06, 9.415], [10.18, 0.209, 7.723], [0.529, 2.373, 5.788]]}}, "structure_relaxed_by_dft": {"cubic_cell_side_angstrom": 11.223, "positions_angstrom": {"O": [[0.173, 8.662, 1.286], [4.579, 6.834, 7.802], [9.833, 6.614, 10.374], [8.649, 2.067, 8.132], [4.768, 9.635, 7.191], [1.947, 1.513, 2.164], [1.648, 3.656, 6.704], [4.658, 7.172, 5.117], [10.509, 9.803, 6.679], [4.889, 4.655, 5.828], [7.068, 5.41, 9.77], [9.888, 4.909, 4.284], [2.521, 5.924, 5.877], [4.697, 10.866, 4.121], [8.445, 1.484, 0.178], [7.493, 0.186, 4.622], [3.922, 0.324, 1.026], [3.97, 4.417, 8.894], [1.958, 7.181, 2.613], [1.931, 5.929, 8.444], [10.243, 3.35, 6.416], [7.255, 7.976, 10.733], [4.284, 4.465, 0.959], [3.584, 5.155, 3.637], [9.297, 8.334, 8.488], [8.17, 10.592, 7.276], [6.665, 6.166, 1.245], [10.934, 7.651, 3.918], [4.382, 7.009, 1.878], [1.009, 2.564, 0.162], [0.636, 0.006, 0.536], [6.216, 3.088, 10.047], [10.37, 11.216, 9.154], [7.603, 4.668, 5.812], [2.433, 10.091, 2.639], [1.785, 8.907, 4.996], [4.236, 1.984, 3.412], [8.282, 9.845, 2.696], [4.366, 9.002, 0.403], [6.281, 2.552, 5.064], [6.232, 8.597, 2.783], [10.55, 6.129, 1.508], [9.213, 10.039, 0.141], [2.037, 6.417, 11.189], [8.962, 9.247, 4.771], [9.835, 1.022, 5.515], [2.104, 10.135, 7.349], [9.935, 3.286, 1.59], [0.023, 5.716, 6.72], [8.183, 7.217, 3.322], [0.402, 0.941, 7.074], [3.28, 8.581, 9.239], [6.436, 10.286, 0.667], [6.736, 1.095, 2.224], [1.451, 4.511, 2.055], [9.028, 3.648, 10.331], [3.527, 2.228, 10.414], [0.422, 2.679, 3.963], [4.957, 10.889, 9.853], [8.773, 5.158, 8.09], [6.89, 8.589, 5.348], [4.865, 6.455, 10.597], [1.958, 0.699, 5.038], [9.153, 7.023, 5.996], [11.215, 10.377, 3.975], [7.332, 3.751, 1.089], [7.1, 7.728, 7.701], [3.953, 1.193, 7.913], [6.236, 3.313, 7.595], [0.421, 8.524, 10.002], [9.466, 0.753, 2.453], [2.248, 11.158, 9.837]], "Si": [[4.88, 10.516, 0.194], [1.551, 5.308, 7.002], [8.69, 3.043, 0.583], [6.25, 3.828, 6.017], [7.585, 8.692, 3.772], [3.915, 5.727, 5.11]], "Ta": [[0.545, 2.945, 2.016], [5.982, 1.081, 3.912], [7.843, 3.677, 8.875], [9.373, 11.056, 4.077], [3.085, 5.702, 1.911], [3.451, 6.756, 9.356], [9.842, 6.413, 3.207], [5.838, 7.946, 1.07], [0.257, 7.13, 0.104], [8.069, 11.188, 1.234], [10.914, 10.164, 10.614], [2.276, 1.123, 0.141], [8.232, 7.059, 9.472], [9.48, 5.159, 6.194], [0.962, 10.313, 5.917], [1.174, 8.78, 3.11], [5.457, 8.021, 6.636], [5.979, 4.825, 0.171], [3.083, 0.506, 3.483], [8.645, 8.718, 6.705], [3.579, 10.583, 8.503], [4.593, 2.752, 8.961], [9.596, 0.548, 7.496], [0.499, 2.415, 5.837]]}}, "run_times": ["melt and quench on the learned potential PET-MAD-S 1.6, 4 runs (102 atoms): 7,183 to 7,709 s each on 4 vCPUs (AMD EPYC).", "r²SCAN+rVV10 relaxation in VASP, 6 runs (98 to 102 atoms): 390 to 1,342 s each on 16 vCPUs (AMD EPYC, Intel Xeon).", "r²SCAN response to a field in VASP, 4 runs (98 to 102 atoms): 1,341 to 3,204 s each on 16 vCPUs (AMD EPYC, Intel Xeon).", "r²SCAN+rVV10 force constants in VASP, 4 runs (98 to 102 atoms): 645 to 960 s each on 16 vCPUs (AMD EPYC, Intel Xeon).", "r²SCAN+rVV10 elastic constants in VASP, 6 runs (98 to 102 atoms): 778 to 1,539 s each on 16 vCPUs (AMD EPYC, Intel Xeon).", "HSE06 levels in VASP, 4 runs (98 to 102 atoms): 265 to 400 s each on 16 vCPUs (AMD EPYC).", "r²SCAN optical spectrum in VASP, 4 runs (98 to 102 atoms): 637 to 930 s each on 16 vCPUs (AMD EPYC, Intel Xeon).", "melt and quench on the learned potential PET-MAD-S 1.6 (with VASP's single points, to correct its pressure), 2 runs (98 to 102 atoms): 5,608 to 13,471 s each on 4 vCPUs (AMD EPYC).", "r²SCAN response to a field in VASP (again, by damped steps, as the Born charges had missed their sum rule) (98 atoms): 3,726 s on 16 vCPUs (AMD EPYC)."]}